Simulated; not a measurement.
{"formula": "FeRu2(CO)6Cl6·3H2O", "space_group": "P-1", "property": "electric field gradients and quadrupole couplings", "method": {"name": "r²SCAN+U+rVV10 (U = 2.5 eV on Fe)", "program": "dft", "known_error": "In our tests on 74 crystals, none a known magnet or with a U, 83 quadrupole couplings lay typically 10% from the measured ones, but small ones can be far off, and in four salts with nearly degenerate d orbitals Fe's Mössbauer splittings were mostly 1.6 to 3 times too large."}, "notes": ["The gradients are for atoms at rest. Vzz is the tensor's principal value of largest size. A coupling is the size of eQVzz/h, for the isotope's tabulated quadrupole moment Q (Stone, IAEA, INDC(NDS)-0833, 2021). A site's number counts its element's sites in the structure's order.", "The gradients are those of the magnetic state, whose order, uneven filling of the orbitals or slight distortion can give a site a gradient or an asymmetry that the structure's symmetry forbids. Where it makes a site's atoms differ, the largest is given. An NQR line leaves out the hyperfine field of that order, which would split it.", "Our tests had no ²H. Where water or a CH₃, NH₃ or NH₄ group turns, a measured coupling is an average, and can be far smaller.", "The remaining notes are on the crystal's structure and ground state.", "In our tests on oxides, the gap in r²SCAN with a U missed measured ones by 0.5 eV on average, and was about as often too wide as too narrow.", "r²SCAN+U+rVV10 can choose the wrong magnetic order, or give one to a crystal that really has none."], "caution": "Some of these results are doubtful; see the notes after them.", "values": {"sites": {"Fe": {"Vzz_1e21_V_per_m2": 17.9, "asymmetry": 0.09}, "Ru1": {"Vzz_1e21_V_per_m2": -3.36, "asymmetry": 0.4, "isotope": "101Ru", "quadrupole_coupling_size_MHz": 37.4, "highest_NQR_line_MHz": 10.9}, "Ru2": {"Vzz_1e21_V_per_m2": 1.94, "asymmetry": 0.19, "isotope": "101Ru", "quadrupole_coupling_size_MHz": 21.6, "highest_NQR_line_MHz": 6.44}, "H1": {"Vzz_1e21_V_per_m2": 3.75, "asymmetry": 0.1, "isotope": "2H", "quadrupole_coupling_size_MHz": 0.259, "highest_NQR_line_MHz": 0.201}, "H2": {"Vzz_1e21_V_per_m2": 2.99, "asymmetry": 0.11, "isotope": "2H", "quadrupole_coupling_size_MHz": 0.207, "highest_NQR_line_MHz": 0.161}, "H3": {"Vzz_1e21_V_per_m2": 3.66, "asymmetry": 0.11, "isotope": "2H", "quadrupole_coupling_size_MHz": 0.253, "highest_NQR_line_MHz": 0.196}, "H4": {"Vzz_1e21_V_per_m2": 3.7, "asymmetry": 0.12, "isotope": "2H", "quadrupole_coupling_size_MHz": 0.255, "highest_NQR_line_MHz": 0.199}, "H5": {"Vzz_1e21_V_per_m2": 3.19, "asymmetry": 0.16, "isotope": "2H", "quadrupole_coupling_size_MHz": 0.22, "highest_NQR_line_MHz": 0.174}, "H6": {"Vzz_1e21_V_per_m2": 3.86, "asymmetry": 0.09, "isotope": "2H", "quadrupole_coupling_size_MHz": 0.267, "highest_NQR_line_MHz": 0.206}, "C1": {"Vzz_1e21_V_per_m2": -6.6, "asymmetry": 0.01}, "C2": {"Vzz_1e21_V_per_m2": -6.54, "asymmetry": 0.01}, "C3": {"Vzz_1e21_V_per_m2": -6.6, "asymmetry": 0.01}, "C4": {"Vzz_1e21_V_per_m2": -6.6, "asymmetry": 0.0}, "C5": {"Vzz_1e21_V_per_m2": -6.68, "asymmetry": 0.02}, "C6": {"Vzz_1e21_V_per_m2": -6.62, "asymmetry": 0.01}, "O1": {"Vzz_1e21_V_per_m2": -1.56, "asymmetry": 0.13, "isotope": "17O", "quadrupole_coupling_size_MHz": 0.965, "highest_NQR_line_MHz": 0.289}, "O2": {"Vzz_1e21_V_per_m2": -2.0, "asymmetry": 0.15, "isotope": "17O", "quadrupole_coupling_size_MHz": 1.24, "highest_NQR_line_MHz": 0.369}, "O3": {"Vzz_1e21_V_per_m2": -12.5, "asymmetry": 0.8, "isotope": "17O", "quadrupole_coupling_size_MHz": 7.76, "highest_NQR_line_MHz": 2.12}, "O4": {"Vzz_1e21_V_per_m2": -2.18, "asymmetry": 0.22, "isotope": "17O", "quadrupole_coupling_size_MHz": 1.35, "highest_NQR_line_MHz": 0.401}, "O5": {"Vzz_1e21_V_per_m2": -1.95, "asymmetry": 0.36, "isotope": "17O", "quadrupole_coupling_size_MHz": 1.2, "highest_NQR_line_MHz": 0.352}, "O6": {"Vzz_1e21_V_per_m2": -2.26, "asymmetry": 0.25, "isotope": "17O", "quadrupole_coupling_size_MHz": 1.4, "highest_NQR_line_MHz": 0.415}, "O7": {"Vzz_1e21_V_per_m2": -12.9, "asymmetry": 0.89, "isotope": "17O", "quadrupole_coupling_size_MHz": 7.96, "highest_NQR_line_MHz": 2.14}, "O8": {"Vzz_1e21_V_per_m2": -14.1, "asymmetry": 0.62, "isotope": "17O", "quadrupole_coupling_size_MHz": 8.74, "highest_NQR_line_MHz": 2.46}, "O9": {"Vzz_1e21_V_per_m2": -2.1, "asymmetry": 0.11, "isotope": "17O", "quadrupole_coupling_size_MHz": 1.3, "highest_NQR_line_MHz": 0.388}, "Cl1": {"Vzz_1e21_V_per_m2": 13.3, "asymmetry": 0.65, "Vzz_axis": "towards a neighbouring Ru", "isotope": "35Cl", "quadrupole_coupling_size_MHz": 26.3, "highest_NQR_line_MHz": 14.0}, "Cl2": {"Vzz_1e21_V_per_m2": 13.8, "asymmetry": 0.7, "Vzz_axis": "towards a neighbouring Ru", "isotope": "35Cl", "quadrupole_coupling_size_MHz": 27.3, "highest_NQR_line_MHz": 14.7}, "Cl3": {"Vzz_1e21_V_per_m2": 14.6, "asymmetry": 0.02, "Vzz_axis": "at 71° to the line to its nearest atom, an H", "isotope": "35Cl", "quadrupole_coupling_size_MHz": 28.9, "highest_NQR_line_MHz": 14.4}, "Cl4": {"Vzz_1e21_V_per_m2": 17.6, "asymmetry": 0.23, "Vzz_axis": "towards a neighbouring Ru", "isotope": "35Cl", "quadrupole_coupling_size_MHz": 34.7, "highest_NQR_line_MHz": 17.5}, "Cl5": {"Vzz_1e21_V_per_m2": 14.5, "asymmetry": 0.67, "Vzz_axis": "towards a neighbouring Ru", "isotope": "35Cl", "quadrupole_coupling_size_MHz": 28.6, "highest_NQR_line_MHz": 15.3}, "Cl6": {"Vzz_1e21_V_per_m2": 14.6, "asymmetry": 0.67, "Vzz_axis": "towards a neighbouring Ru", "isotope": "35Cl", "quadrupole_coupling_size_MHz": 28.9, "highest_NQR_line_MHz": 15.5}}}, "structure": {"cell": {"a": 6.751, "b": 11.708, "c": 12.424, "alpha": 103.58, "beta": 99.91, "gamma": 96.56}, "sites": [["Fe", "2i", 0.239, 0.363, 0.1634], ["Ru", "2i", 0.0352, 0.0956, 0.2314], ["Ru", "2i", 0.1937, 0.6485, 0.3476], ["H", "2i", 0.1098, 0.368, 0.9407], ["H", "2i", 0.2603, 0.4892, 1.0038], ["H", "2i", 0.3273, 0.6796, 0.0839], ["H", "2i", 0.4218, 0.7383, 0.8044], ["H", "2i", 0.4341, 0.695, 0.917], ["H", "2i", 0.5222, 0.6317, 0.0522], ["C", "2i", 0.0246, 0.2854, 0.6], ["C", "2i", 0.095, 0.0259, 0.3519], ["C", "2i", 0.1593, 0.0406, 0.8468], ["C", "2i", 0.2287, 0.5678, 0.4627], ["C", "2i", 0.2471, 0.0365, 0.1637], ["C", "2i", 0.3811, 0.7834, 0.4367], ["O", "2i", 0.1269, 0.9802, 0.4229], ["O", "2i", 0.1558, 0.2426, 0.5712], ["O", "2i", 0.2259, 0.4044, 0.0027], ["O", "2i", 0.2453, 0.5201, 0.5328], ["O", "2i", 0.2787, 0.1226, 0.8897], ["O", "2i", 0.3744, 0.0041, 0.122], ["O", "2i", 0.3791, 0.6318, 0.0225], ["O", "2i", 0.4854, 0.2807, 0.1353], ["O", "2i", 0.492, 0.8668, 0.4866], ["Cl", "2i", 0.0383, 0.8106, 0.9244], ["Cl", "2i", 0.0346, 0.5231, 0.781], ["Cl", "2i", 0.1409, 0.7525, 0.198], ["Cl", "2i", 0.2283, 0.817, 0.6841], ["Cl", "2i", 0.2692, 0.2793, 0.3326], ["Cl", "2i", 0.4612, 0.5602, 0.2656]], "relaxed_in": "r²SCAN+U+rVV10 (U = 2.5 eV on Fe)", "starting_structure": "a measured one from the Crystallography Open Database"}, "ground_state": {"method": "r²SCAN+U+rVV10", "program": "dft", "energy_above_hull_meV_per_atom": 25, "magnetic_order": "ferromagnetic", "kind_of_order_is_decided_in_this_method": false}, "notes_on_the_results": {"notes": ["By Löwdin's projections, Cl3's p orbital along the axis of Vzz holds 1.68 electrons, and the two across it 1.92 each on average; Cl4's p orbital along the axis of Vzz holds 1.65 electrons, and the two across it 1.95 each on average; Cl6's p orbital along the axis of Vzz holds 1.68 electrons, and the two across it 1.93 each on average. These counts move charge from anions to cations, so they compare only between sites with like neighbours, and to about 0.03 electron. In our tests such counts followed large changes of a gradient, but not always those of about 10%.", "Where the asymmetry is near 1, Vzz's sign and axis say little.", "The remaining notes are on the crystal's structure and ground state.", "The magnetic order is undecided, since the lowest states are too close to rank with confidence.", "The electrons with a U may settle in several states, and this is the lowest that a search found in this cell."]}, "run_times": {"this_property": ["r²SCAN+U+rVV10 single point with electric field gradients (60 atoms, 54 k-points, spin-polarised): 7.4 min on 16 vCPUs (Intel Xeon).", "r²SCAN+U+rVV10 single point (60 atoms, 54 k-points, spin-polarised): 3.1 min on 16 vCPUs (AMD EPYC).", "Together these used 2.8 vCPU-hours."]}}